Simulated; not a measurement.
{"formula": "CrRh5Pt6", "space_group": "Immm", "property": "relaxed structure and formation energy", "method": {"name": "r²SCAN", "program": "dft", "known_error": "On magnetic metals in our tests, it missed measured formation enthalpies by 0.08 eV per atom and volumes by 2% on average. Its competing phases and elements may have used any of our builds. Put on one zero, their energies agreed within 0.13 meV per atom in nine of ten, but about one magnetic run in fifty ended in another state."}, "notes": ["A learned potential took the relaxation's first steps, and DFT finished it. No distortion of lower symmetry was looked for, except any that an order of spins or orbitals brings, so the crystal may be unstable against one.", "The values with spin–orbit coupling rest on a further run, with no atom moved and the spins started along c. All the others leave it out.", "The hull is built from a list of measured and predicted phases of these elements, in the same method. Most of those were relaxed by a learned potential and then loosely by DFT, which in a few left the potential's cell as it was.", "In our tests the cohesive energies of 22 transition metals missed by 0.4 eV per atom on average, and a compound carries its elements' errors in proportion.", "The states at the Fermi level are averaged over about 0.1 eV.", "A label such as Rh1 counts that element's sites, in the structure's order.", "The formation energy is relative to antiferromagnetic bcc Cr, fcc Rh and fcc Pt.", "Our list of phases has no other structure of this formula, so none was compared.", "r²SCAN puts the magnetic metals Cr, Fe and Co too low in energy beside many of their compounds, so one that has been made can seem unstable, most of all where that element is among its competing phases. In our tests, the formation energies of CoSb, Co₂P, Zr₂Co, HfCo₂, FeGe, FeSi and Cr₃Si lay about 0.1 to 0.2 eV per atom above measured ones, but those of Pt's alloys with Cr or Fe (CrPt₃, FePt, FePt₃ and Fe₃Pt) lay about as far below.", "The magnetic orders were compared without spin–orbit coupling, which is strong on Rh, and can change which is lowest.", "r²SCAN can give a metal moments that are too large, or that the real one lacks, and can choose the wrong order."], "values": {"formation_energy_eV_per_atom": -0.113, "energy_above_hull_meV_per_atom": 17, "cohesive_energy_eV_per_atom": 5.51, "band_gap_eV": 0.0, "states_at_fermi_level_per_eV_per_atom": 1.29, "unenhanced_sommerfeld_coefficient_mJ_per_K2_per_mol_of_atoms": 3.04, "density_g_per_cm3": 16.58, "volume_Å3_per_atom": 14.5, "magnetic_order": "ferrimagnetic", "kind_of_order_is_decided_in_this_method": true, "net_moment_μB_per_formula_unit": 0.93, "formation_energy_with_spin_orbit_eV_per_atom": -0.116, "band_gap_with_spin_orbit_eV": 0.0, "states_at_fermi_level_with_spin_orbit_per_eV_per_atom": 1.29, "dimensions_of_bonding": 3, "is_polar": false, "nearest_neighbours_Å": {"Rh–Pt": 2.7, "Rh–Rh": 2.71, "Cr–Pt": 2.72}, "neighbours": {"Cr": "8 Pt (4 at 2.72 and 4 at 2.73 Å) and 4 Rh at 2.72 Å [cuboctahedron]", "Rh1": "4 Rh at 2.71 Å and 8 Pt (4 at 2.75 and 4 at 2.76 Å) [cuboctahedron]", "Rh2": "4 Rh (2 at 2.71 and 2 at 2.77 Å) and 8 Pt (2 at 2.74 and 6 at 2.75 Å) [cuboctahedron]", "Rh3": "8 Pt (2 at 2.70, 4 at 2.73 and 2 at 2.77 Å), 2 Cr at 2.72 Å and 2 Rh at 2.77 Å [cuboctahedron]", "Pt1": "6 Rh (2 at 2.70, 2 at 2.74 and 2 at 2.76 Å), 2 Cr at 2.72 Å and 4 Pt at 2.73 Å [cuboctahedron]", "Pt2": "1 Cr at 2.73 Å, 7 Rh (2 at 2.73, 4 at 2.75 and 1 at 2.77 Å) and 4 Pt (2 at 2.73 and 2 at 2.74 Å) [cuboctahedron]"}, "shortest_distances_of_other_pairs_Å": {"Cr–Cr": 3.86}, "lowest_mixture_of_other_formulas": [{"formula": "Rh3Pt", "space_group": "I4/mmm", "share_of_atoms": 0.556, "formation_energy_eV_per_atom": -0.023, "structure_is_from": "the Materials Project"}, {"formula": "CrPt5", "space_group": "Cmmm", "share_of_atoms": 0.333, "formation_energy_eV_per_atom": -0.239, "structure_is_from": "Alexandria"}, {"formula": "CrPt3", "space_group": "Pm-3m", "share_of_atoms": 0.111, "formation_energy_eV_per_atom": -0.334, "structure_is_from": "the Materials Project"}], "energy_above_that_mixture_meV_per_atom": 17}, "structure": {"cell": {"a": 3.861, "b": 7.773, "c": 11.593}, "sites": [["Cr", "2a", 0, 0, 0], ["Rh", "2d", 0.5, 0, 0.5], ["Rh", "4i", 0, 0, 0.3359], ["Rh", "4j", 0.5, 0, 0.1651], ["Pt", "4h", 0, 0.2543, 0.5], ["Pt", "8l", 0, 0.2478, 0.1664]], "relaxed_in": "r²SCAN", "before_relaxation": {"source": "a calculated one from the Alexandria database", "space_group": "Immm", "cell": {"a": 3.889, "b": 7.803, "c": 11.7}, "sites": [["Cr", "2a", 0, 0, 0], ["Rh", "2d", 0.5, 0, 0.5], ["Rh", "4i", 0, 0, 0.3364], ["Rh", "4j", 0.5, 0, 0.164], ["Pt", "4h", 0, 0.2569, 0.5], ["Pt", "8l", 0, 0.2468, 0.166]]}}, "run_times": {"relaxation_and_ground_state": ["The learned potential PET-OMat, first guess at the structure, which DFT may not use (12 atoms): 9 s on 4 vCPUs (Intel Xeon).", "r²SCAN single point (12 atoms, 48 k-points, spin-polarised): 3.2 min on 4 vCPUs (AMD EPYC).", "r²SCAN single point (12 atoms, 189 k-points, spin-polarised, light settings): 1.9 min on 16 vCPUs (AMD EPYC).", "r²SCAN relaxation, 3 runs (spin-polarised): from 25 s (12 atoms, 288 k-points, 5 steps) to 30 s (24 atoms, 120 k-points, 4 steps) on 16 vCPUs (AMD EPYC), summing to 83 s.", "r²SCAN single point, 2 runs (12 atoms, 189 k-points, light settings): 14 s and 23 s (spin-polarised) on 4 vCPUs (AMD EPYC).", "r²SCAN single point, 8 runs (spin-polarised): from 10 s (12 atoms, 288 k-points, light settings) to 1.8 min (48 atoms, 80 k-points, light settings) on 16 vCPUs, summing to 4.9 min.", "r²SCAN single point with band energies (12 atoms, 540 k-points, bands at 192 k-points, spin-polarised): 31 s on 16 vCPUs (AMD EPYC).", "r²SCAN single point with density of states (12 atoms, 135 k-points, 1,080-point k-mesh for the density of states, spin-polarised): 23 s on 16 vCPUs (AMD EPYC).", "r²SCAN+SOC single point with density of states (12 atoms, 135 k-points, 1,080-point k-mesh for the density of states): 63 s on 16 vCPUs (AMD EPYC).", "Together these used 3.0 vCPU-hours."]}}